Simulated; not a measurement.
{"formula": "MgAl2O4", "space_group": "Cmcm", "property": "point defect", "of": {"defect": "F on O's site", "site": ["O", "4c", 0, 0.4518, 0.25]}, "method": {"name": "r²SCAN supercell at one k-point, searched from several starting structures in PBEsol, corrected for its size, and set against HSE06's band edges", "program": "VASP 6.6.1, with our DFT code for the band edges and the permittivity, and pydefect 0.10.1 for the correction", "known_error": "Twenty donors' levels were 0.15 eV from measured ones on average, but the seven deeper than 0.1 eV were 0.4 off and the worst 1.4; formation energies were 0.5 eV off for Schottky and Frenkel pairs, nearly all in halides, and a like calculation of neutral oxygen vacancies was 0.8 eV off."}, "notes": ["The remaining notes are on the crystal's structure and ground state.", "The gap in r²SCAN is typically 20 to 30% too narrow, by our tests."], "caution": "Some of these results are doubtful; see the notes after them.", "structure": {"cell": {"a": 2.775, "b": 9.17, "c": 9.372}, "sites": [["Mg", "4c", 0, 0.1113, 0.25], ["Al", "8f", 0, 0.3656, 0.0731], ["O", "4a", 0, 0, 0], ["O", "4c", 0, 0.4518, 0.25], ["O", "8f", 0, 0.2699, 0.6101]], "relaxed_in": "r²SCAN", "starting_structure": "a calculated one from the Open Quantum Materials Database"}, "values": {"host_band_gap_eV": 7.12, "stable_charges": [1, 0], "further_charges_may_be_stable": true, "transition_levels": [{"charges": "+1/0", "above_valence_band_eV": null, "below_conduction_band_eV": null}], "formation_energy_with_fermi_level_at_valence_band_top_eV": {"+1": -3.6, "0": null, "-1": 10.75}, "formation_energy_with_fermi_level_in_mid_gap_eV": -0.04, "growth_for_these_energies": {"favours_the_defect": "most", "chemical_potentials_from_elements_at_0_K_eV": {"F": -5.54, "O": -5.51}, "in_equilibrium_with": ["the phases into which the crystal would decompose, in its place", "elemental Al", "solid Mg₃Al₁₄O₂₄ from the Materials Project", "solid MgF₂ from the Materials Project"]}, "unpaired_electrons": {"+1": 0, "0": 1}}, "ground_state": {"method": "r²SCAN", "program": "our DFT code", "energy_above_hull_meV_per_atom": 97, "magnetic_order": "none"}, "notes_on_the_results": {"notes": ["Charges from +1 to −1 were calculated, in a supercell of 112 atoms whose images lie 10.7 Å apart. There, at one mean-value k-point, away from Γ, VASP relaxed eleven defect structures with PBEsol, and then, with r²SCAN, the best at each charge that the defect held. A relaxation stops, often at its first step in the second functional, once it is predicted to gain under 4 meV more in the first or 8 meV in the second, and that gain is counted. One that runs out of steps may have up to 50 meV left. The size correction (after Kumagai and Oba) uses a static permittivity of 11.5 to 18.4 by axis. Of three sites it is on the one that is lowest at a charge of +1, by 0.27 and 0.69 eV in PBEsol. Its other charges were started only there, and on another site its levels may differ.", "Aligned by the mean electrostatic potential, HSE06's valence-band top lies 0.93 eV below r²SCAN's, and its conduction-band bottom 0.04 eV above r²SCAN's, whose gap is 6.15 eV with the supercell's settings. Unless it is said below, a deep level stays put while those edges move, so its depth changes by that edge's shift.", "It isn't known whether the defect can turn negative.", "At a charge of +1, it has 2 Al at 1.99 Å and 2 Mg at 2.12 Å, where O had 2 Al at 1.84 Å and 2 Mg at 2.02 Å. At a charge of 0 the defect has the localised electron. 38% of its orbital is on one Al, with 11% on one F and 34% in all on four O nearby. The Al's 5 bonds to O, of 1.84 to 1.92 Å, change by between −0.01 and +0.17 Å, and its bond to F, of 2.00 Å, lengthens by 0.49 Å.", "At a charge of −1 it or the atoms near it can rearrange, but the best such structure that was found misses being stable by 0.76 eV where it comes nearest: it has 1 Al at 1.73 Å and 2 Mg at 1.93 Å, where O had 2 Al at 1.84 Å and 2 Mg at 2.02 Å (of which 1 Al is now 2.65 Å away), and lies 0.8 Å off the site.", "These energies put the crystal 55 meV per atom above its competing phases of other formulas, so it is taken as level with them, which narrows the chemical potentials' range or fixes them.", "The following capture's numbers are only for information, and aren't settled, since the energy of one of its two charges isn't. At a charge of 0 the defect can capture a hole from the valence-band top, which frees 6.47 eV. The atoms then move, by 2.7 amu^½ Å in mass-weighted distance, and give 2.34 eV to phonons, so the emission peaks at 4.12 eV. Of that relaxation, 0.50 eV is the correction for the cell's size, mostly for the ions' polarisation beyond it. The motion and its forces are only those within the cell. By the forces that set off that motion, the phonons' mean energy is 65 meV, and so the Huang–Rhys factor is 36. That makes the band 0.92 eV wide at half its height in the cold, and 0.99 eV at 300 K. The two states' parabolas cross 1.8 eV up, which is the classical barrier to capture without light. Any error in HSE06's gap passes into these energies.", "At a charge of 0 the electron is loosely trapped. In our tests such ones came out up to 1.1 eV deeper than in HSE06, so that charge's energy and levels aren't settled.", "These numbers aren't settled, and are only for information. With the Fermi level at the valence-band top, the formation energy came out at 2.87 eV at a charge of 0. A localised carrier's energy is from an orbital of the distorted cell without it, and moves with its band edge from r²SCAN to HSE06. Counted from the valence-band top, the runs put the level (+1/0) at 6.47 eV.", "F₂ and O₂ are taken as no richer than at 1000 K and 1 bar, and all else is at 0 K. With the Fermi level less than 3.60 eV above the valence-band top its energy is below zero, so it would form until it had pushed the Fermi level back. No growth is in equilibrium with so unstable a crystal. Its own atoms' chemical potentials are on average 0.06 eV higher than those that are used, and one element's may be several times that, which would shift the formation energies, but not the levels.", "Only the nearest neighbours are listed, so longer bonds may be left out. HSE06 often makes so wide a gap too narrow, by a few tenths of an eV or, in the widest, by over 2 eV, so levels may lie further from one edge or both than is given, and one just inside the true gap may be missed. The edges' error also passes into the formation energies of charged states, and of those with a shallow or localised carrier.", "The remaining notes are on the crystal's structure and ground state.", "The crystal lies 97 meV per atom above another structure of this formula, a measured one (COD 9005807) in space group Fd-3m."]}, "run_times": {"this_property": ["Our DFT code, r²SCAN single point (14 atoms, 80 k-points): 6 s on 4 vCPUs (AMD EPYC).", "Our DFT code, HSE06 single point with band energies (14 atoms, 40 k-points, bands at 3 k-points): 22 s on 16 vCPUs (AMD EPYC).", "Our DFT code, r²SCAN single point with band energies (14 atoms, 225 k-points, bands at 4 k-points): 14 s on 4 vCPUs (Intel Xeon).", "Our DFT code, r²SCAN DFPT Γ-point phonons, permittivity and Born charges with their ground state (14 atoms, 80 k-points, further k-points of its own for the field's response): 14 s on 16 vCPUs (AMD EPYC).", "pydefect, finite-size charge corrections, 13 runs: 2 s each on 4 vCPUs (Intel Xeon), summing to 26 s.", "Its runs, timed or not, include those on the perfect crystal, and any on an element, but not those behind its hull of competing phases."]}}